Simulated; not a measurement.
{"formula": "In6WO12", "space_group": "R-3", "property": "point defect", "of": {"defect": "In on W's site"}, "method": {"name": "r²SCAN supercell at one k-point, searched from several starting structures in PBEsol, relaxed in VASP, given its energies by single points in our DFT code, corrected for its size, and set against HSE06's band edges, with VASP's changes of energy in a larger supercell of 152 atoms", "program": "VASP 6.6.1 for the supercells' structures, with our DFT code for their energies, our DFT code for the band edges and the permittivity, and pydefect 0.10.1 for the correction", "known_error": "This sort of defect wasn't checked systematically, but donors' levels deeper than 0.1 eV were 0.4 eV from measured ones on average, and anion vacancies' 0.6 eV; formation energies were 0.5 eV off for Schottky and Frenkel pairs, nearly all in halides, and a like calculation of neutral oxygen vacancies was 0.8 eV off; those tests had no larger supercell. All those tests but the oxygen vacancies' had VASP's energies for the supercells, and not our DFT code's. The cells weren't relaxed again in our DFT code, which would usually change the energies only slightly. A capture's relaxation and emission peak are more sensitive to that."}, "notes": ["Charges from +3 to −3 were calculated, in a supercell of 76 atoms whose images lie 9.5 Å apart. There, at one mean-value k-point, away from Γ, VASP relaxed 40 defect structures with PBEsol, and then, with r²SCAN, the best at each charge that the defect held. A relaxation stops, often at its first step in the second functional, once it is predicted to gain under 4 meV more in the first or 8 meV in the second, and that gain is counted. One that runs out of steps may have up to 50 meV left. The size correction (after Kumagai and Oba) uses a static permittivity of 18 to 45 by axis.", "The remaining notes are on the crystal's structure and ground state.", "The gap in r²SCAN is typically 20 to 30% too narrow, by our tests."], "caution": "Some of these results are doubtful; see the notes after them.", "structure": {"cell": {"a": 9.517, "c": 8.951}, "sites": [["In", "18f", 0.0331, 0.2492, 0.6442], ["W", "3a", 0, 0, 0], ["O", "18f", 0.0167, 0.1766, 0.8813], ["O", "18f", 0.0193, 0.2186, 0.3945]], "relaxed_in": "r²SCAN", "starting_structure": "a measured one from the Crystallography Open Database"}, "values": {"host_band_gap_eV": 3.7, "stable_charges": [1, 0, -3], "further_charges_may_be_stable": true, "transition_levels": [{"charges": "+1/0", "above_valence_band_eV": 0.7, "below_conduction_band_eV": 3.0}, {"charges": "0/-3", "above_valence_band_eV": 1.54, "below_conduction_band_eV": 2.16}], "formation_energy_with_fermi_level_at_valence_band_top_eV": {"+1": 4.12, "0": 4.83, "-1": 6.42, "-2": 8.0, "-3": 9.44}, "formation_energy_with_fermi_level_in_mid_gap_eV": 3.89, "growth_for_these_energies": {"favours_the_defect": "most", "chemical_potentials_from_elements_at_0_K_eV": {"In": -2.98, "W": -5.96}, "in_equilibrium_with": ["the phases into which the crystal would decompose, in its place", "O₂ gas at 1000 K and 1 bar", "solid In₂O₃ from the Materials Project", "solid In₂WO₆ (structure by analogy)"]}, "opposite_growth": {"chemical_potentials_from_elements_at_0_K_eV": {"In": -1.09, "W": -2.18}, "in_equilibrium_with": ["the phases into which the crystal would decompose, in its place", "solid In₂O₃ from the Materials Project", "solid In₂WO₆ (structure by analogy)", "solid W₉O₂₆ (structure by analogy)"], "adds_to_formation_energy_eV": 1.89}, "unpaired_electrons": {"+1": 0, "0": 1, "-3": 0}, "capture_of_a_carrier": {"charge_before": 0, "captures": "electron", "zero_phonon_line_eV": 2.1, "relaxation_energy_eV": 1.38, "mean_phonon_energy_meV": 78, "huang_rhys_factor": 17.7, "classical_barrier_to_nonradiative_capture_eV": 0.1, "emission_peak_if_radiative_eV": null, "emission_width_at_300_K_eV": null}}, "ground_state": {"method": "r²SCAN", "program": "our DFT code", "energy_above_hull_meV_per_atom": 7, "magnetic_order": "none"}, "notes_on_the_results": {"notes": ["Aligned by the mean electrostatic potential, HSE06's valence-band top lies 0.75 eV below r²SCAN's, and its conduction-band bottom 0.24 eV above r²SCAN's, whose gap is 2.71 eV with the supercell's settings. These values leave out spin–orbit coupling, which hardly changes the ground state's gap. Unless it is said below, a deep level stays put while those edges move, so its depth changes by that edge's shift.", "The formation energies and levels are from single points in our DFT code with r²SCAN, at the same k-point, on the structures that VASP relaxed: the perfect cell's and the defect's at charges of +1, 0, −1, −2 and −3, and also as the trapped hole distorts it. The elements' energies are our DFT code's too, as the chemical potentials are. The structures, the spins, the orbitals that decide which states count, the changes in the larger supercell and the relaxation that follows a capture are VASP's. So are r²SCAN's own gap and band edges above, and the energy by which the perfect crystal traps a carrier, which therefore compares only roughly with the energies here. Any other structure's energy is VASP's, plus the two codes' difference at the nearest of those charges.", "With r²SCAN, VASP also relaxed the states that are stable or nearly so in a larger supercell, of 152 atoms whose images lie 12.5 Å apart, and corrected them likewise. That changed their energies by −0.59 eV at +1, −0.04 eV at 0, +0.09 eV at −1, +0.16 eV at −2, +0.21 eV at −2 with the hole trapped and +0.37 eV at −3. The results include those changes, while the structures, the relaxation that follows a capture and any other state's energy are the first cell's. Counting from the valence-band top, the first cell alone gave (+1/0) at 0.15 eV; (0/−3) at 1.40 eV. A still larger cell might move (+1/0), (0/−3) and the formation energy by up to as much again, either way.", "The level (0/−3) takes more than one electron at once (negative U), and there the charge −1 lies 0.06 eV higher and −2 lies 0.10 eV higher.", "At a charge of −3, it has 6 O at 2.16 Å, where W had 6 O at 1.93 Å. At a charge of 0, with one unpaired electron and 86% of the atoms' spin on two O, it has 6 O at 2.03 to 2.35 Å, where W had 6 O at 1.93 Å, and lies 0.5 Å off the site, and 2 O atoms have moved 0.8 to 0.9 Å off their sites, and two O have formed a bond of 1.37 Å. At a charge of +1, it has 6 O at 2.03 to 2.45 Å, where W had 6 O at 1.93 Å, and lies 0.4 Å off the site, and one O atom has moved 1.8 Å off its site, and two O have formed a bond of 1.39 Å.", "These energies put the crystal 7 meV per atom above its competing phases of other formulas, which is within the functional's error, so it is taken as level with them, which narrows the chemical potentials' range or fixes them.", "At a charge of 0 the defect can capture an electron from the conduction-band bottom, which frees 2.10 eV. The atoms then move, by 3.7 amu^½ Å in mass-weighted distance, and give 1.38 eV to phonons, so the emission peaks at 0.72 eV. Of that relaxation, 0.35 eV is the correction for the cell's size, mostly for the ions' polarisation beyond it. The motion and its forces are only those within the cell. By the forces that set off that motion, the phonons' mean energy is 78 meV, and so the Huang–Rhys factor is 18. That makes the band 0.77 eV wide at half its height in the cold, and 0.81 eV at 300 K. The two states' parabolas cross 0.10 eV up, which is the classical barrier to capture without light. Any error in HSE06's gap passes into these energies. This capture is at the level (0/−1), 1.60 eV above the valence-band top and 2.10 eV below the conduction-band bottom. That isn't among the levels above, since the state at a charge of −1 misses being stable by 0.06 eV where it comes nearest. In that state, it has 6 O at 2.06 to 2.23 Å, where W had 6 O at 1.93 Å, and lies 0.3 Å off the site, and 2 O atoms have moved 0.7 to 0.9 Å off their sites, and two O have formed a bond of 1.52 Å. Stiff modes rule the phonons' mean energy, so the Huang–Rhys factor is a lower bound. By these energies so much of what the capture frees goes to phonons that it would hardly give light, so its peak and width are only for information. In our tests in GaN, this method's emission peaks were 0.15 to 0.9 eV too low.", "These numbers aren't settled, and are only for information. With the Fermi level at the valence-band top, the formation energy came out at 7.02 eV at a charge of +2.", "O₂ is taken as no richer than at 1000 K and 1 bar, and all else is at 0 K. With the Fermi level less than 0.55 eV below the conduction-band bottom its energy is below zero, so it would form until it had pushed the Fermi level back.", "The level (+1/0) lies inside r²SCAN's own valence band, and would leave the gap if it moved with that edge to HSE06's. By this method, the last hole at a charge of +1 is bound hardly more deeply, if at all, than one that traps itself in the perfect crystal, which gains 0.78 eV with its self-interaction avoided. So it may belong or pass to the host, and that charge may not be stable. This In has no valence electron left to give once the defect's charge is −3, so at +1 the further holes are on the host's atoms. At a charge of +1 the larger supercell changed the energy by far more than is usual, so the two cells may have relaxed to different structures, and the energies and levels there are less sure. Only the nearest neighbours are listed, so longer bonds may be left out. In such a compound of W, HSE06's gap may be too wide as well as too narrow, and the levels' depths err with it. The edges' error also passes into the formation energies of charged states, and of those with a shallow or localised carrier."]}, "run_times": {"this_property": ["Our DFT code, r²SCAN single point, 9 runs: from 5 s (19 atoms, 54 k-points) to 2.1 min (76 atoms, 1 k-point, spin-polarised, charged cell) on 4 vCPUs (Intel Xeon), summing to 10 min.", "Our DFT code, HSE06 single point with band energies (19 atoms, 54 k-points, bands at 2 k-points): 58 s on 16 vCPUs (AMD EPYC).", "Our DFT code, r²SCAN single point with band energies, 2 runs (19 atoms, 100 k-points): 14 s (bands at 4 k-points) and 46 s (bands at 14 k-points) on 4 vCPUs (Intel Xeon).", "Our DFT code, r²SCAN DFPT Γ-point phonons, permittivity and Born charges with their ground state (19 atoms, 81 k-points, further k-points of its own for the field's response): 52 s on 16 vCPUs (AMD EPYC).", "pydefect, finite-size charge corrections, 59 runs: 2 to 4 s each on 4 vCPUs, summing to 2.5 min.", "Its runs, timed or not, include those on the perfect crystal, and any on an element, but not those behind its hull of competing phases."]}}